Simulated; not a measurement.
{"formula": "ZrNi9Al2", "space_group": "P4/mmm", "property": "magnetocrystalline anisotropy and orbital moments", "method": {"name": "r²SCAN with spin–orbit coupling, in the projected form, by second variation, summed by tetrahedra, without the spins' canting", "program": "dft", "known_error": "On 20 ferromagnetic metals in our tests, given their measured structures and orders, it had the measured easy direction for 16 and the anisotropy constant within a factor of two for 10, but another order can reverse its sign. r²SCAN has no unique form for spins that can tilt. On 60 random magnets with small cells, in the DFT code but with smearing, older PAW data and coarser k-meshes, the spin–orbit part in its multicollinear form, which we trust less, differed from the projected form's by a median of 21%, and had the other sign for 6."}, "notes": ["The anisotropy is for 0 K, and includes the dipolar energy. We haven't tested the orbital moments against measurements.", "An element's sites are numbered as they come in the structure."], "caution": "Some of these results are doubtful; see the notes after them.", "structure": {"cell": {"a": 3.617, "c": 10.614}, "sites": [["Zr", "1a", 0, 0, 0], ["Ni", "1c", 0.5, 0.5, 0], ["Ni", "2e", 0, 0.5, 0.5], ["Ni", "2h", 0.5, 0.5, 0.3397], ["Ni", "4i", 0, 0.5, 0.1798], ["Al", "2g", 0, 0, 0.3404]], "relaxed_in": "r²SCAN", "starting_structure": "a calculated one from the Alexandria database"}, "values": {"anisotropy_constant_MJ_per_m3": 0.0058, "anisotropy_energy_meV_per_magnetic_atom": 0.0013, "easy_axis": "c", "direction_is_clear_of_the_k_point_error": false, "spin_magnetisation_T": 0.13, "orbital_moments_μB": {"spins along c": {"Ni2": 0.02, "Ni3": 0.017, "Ni4": 0.011}, "spins along a": {"Ni2": 0.017, "Ni3": 0.025, "Ni4": 0.008}}}, "ground_state": {"method": "r²SCAN", "program": "dft", "energy_above_hull_meV_per_atom": 11, "magnetic_order": "ferromagnetic", "kind_of_order_is_decided_in_this_method": false}, "notes_on_the_results": {"notes": ["Spin–orbit coupling is added to the collinear state by second variation. In r²SCAN the spin moments within atomic spheres are Zr −0.04, Ni2 0.33, Ni3 0.34, Ni4 0.16 μB.", "The easy axis comes out as c. Spins at right angles to it, along a, cost 0.0013 meV per magnetic atom more, so K = 0.0058 MJ/m³, to within about 0.0171 from the k-points and how they are summed. K is too near its error, so which direction is easier isn't settled.", "In meV per magnetic atom, the energy along a less that along c is made of +0.0014 from spin–orbit coupling in second variation with smearing, +0.0002 from removing the smearing and −0.0004 from the dipolar fields between the atoms (without a sample's shape). Half the change in each element's spin–orbit energy is Zr +0.0004, Ni +0.0008, Al −0.0001. That splits what two elements cause together equally between them, and would add up to the first part if second order were exact.", "Orbital moments are means over a site's atoms, projected on orthogonalised (Löwdin) atomic orbitals, in second variation, and positive where parallel to the atom's spin.", "The anisotropy field 2|K|/M would be 0.116 T and the hardness 0.67, but no field, magnetic hardness or energy product is given as a value, since K's sign isn't settled.", "The dipolar part is summed over the spin density of the run without spin–orbit coupling. It leaves out each atom's field on itself, taking an atom to be all the points that lie nearest to it.", "In its projected form, r²SCAN sees the spin density only along the direction that is being tested, so a tilt of the spins away from that direction has no exchange field. Symmetry lets the spins cant when they lie along some of these directions. The projected form leaves out the energy of that canting, which can exceed the whole anisotropy, and reverse its sign.", "The finest k-mesh has 2,304 points. The directions' energies are summed on it by tetrahedra, which have no smearing but converge more slowly with the k-mesh. The density, the spin and orbital moments and the elements' shares have a Gaussian smearing of 0.1 eV. The PAW data and the cutoff, of 528 eV, are the defaults of the DFT code.", "The remaining notes are on the crystal's structure and ground state.", "The magnetic order is undecided, since the lowest states are too close to rank with confidence. DFT often gives a metal weak moments that the real one lacks, so this one's may not be real."]}, "run_times": {"this_property": ["r²SCAN single point (12 atoms, 288 k-points, spin-polarised): 38 s on 4 vCPUs (Intel Xeon).", "NumPy and SciPy, dipolar sum over the spin density: 7 s on 4 vCPUs (Intel Xeon).", "r²SCAN single point with force-theorem magnetic anisotropy, continued from the converged state (12 atoms, 288 k-points, 2,304-point k-mesh for the non-self-consistent bands, spin-polarised): 5.8 min on 4 vCPUs (Intel Xeon).", "Together these used 26 vCPU-minutes."]}}